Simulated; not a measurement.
{"formula": "MnRhP", "space_group": "Pnma", "property": "electric field gradients and quadrupole couplings", "method": {"name": "r²SCAN", "program": "dft", "known_error": "In our tests on 74 crystals, none a known magnet or with a U, 83 quadrupole couplings lay typically 10% from the measured ones, but small ones can be far off, and in four salts with nearly degenerate d orbitals Fe's Mössbauer splittings were mostly 1.6 to 3 times too large."}, "notes": ["The gradients are for atoms at rest. Vzz is the tensor's principal value of largest size. A coupling is the size of eQVzz/h, for the isotope's tabulated quadrupole moment Q (Stone, IAEA, INDC(NDS)-0833, 2021).", "The gradients are those of the magnetic state, whose order, uneven filling of the orbitals or slight distortion can give a site a gradient or an asymmetry that the structure's symmetry forbids. Where it makes a site's atoms differ, the largest is given. An NQR line leaves out the hyperfine field of that order, which would split it.", "The remaining notes are on the crystal's structure and ground state.", "r²SCAN can give a metal moments that are too large, or that the real one lacks, and can choose the wrong order.", "r²SCAN's large moments on Mn made several metals' volumes over 5% too large in our tests."], "caution": "Some of these results are doubtful; see the notes after them.", "structure": {"cell": {"a": 6.191, "b": 3.653, "c": 7.095}, "sites": [["Mn", "4c", 0.0294, 0.25, 0.1671], ["Rh", "4c", 0.1503, 0.25, 0.5694], ["P", "4c", 0.26, 0.25, 0.8775]], "relaxed_in": "r²SCAN", "starting_structure": "a calculated one from the Open Quantum Materials Database"}, "values": {"sites": {"Mn": {"Vzz_1e21_V_per_m2": -2.09, "asymmetry": 0.09, "Vzz_axis": "at 24° to its shortest bond (to P)", "isotope": "55Mn", "quadrupole_coupling_size_MHz": 16.7, "highest_NQR_line_MHz": 4.99}, "Rh": {"Vzz_1e21_V_per_m2": -0.5, "asymmetry": 0.56}, "P": {"Vzz_1e21_V_per_m2": 1.7, "asymmetry": 0.66}}}, "ground_state": {"method": "r²SCAN", "program": "dft", "energy_above_hull_meV_per_atom": 0, "magnetic_order": "ferromagnetic"}, "notes_on_the_results": {"notes": ["Among the atoms of Mn, Vzz lies along 2 different directions.", "By Löwdin's projections, Mn's d orbitals hold 5.67 electrons, and dxy + dx²−y² − (dxz + dyz)/2 − dz² is −0.08, with z along the axis of Vzz. These counts move charge from anions to cations, so they compare only between sites with like neighbours, and to about 0.03 electron. A positive imbalance makes Vzz more positive, but uneven p orbitals, which aren't counted, often outweigh it.", "At Rh and P, a coarser mesh of k-points may change the gradient by up to a quarter, or by 0.04 × 10²¹ V/m² where it is small."]}, "run_times": {"this_property": ["r²SCAN single point with electric field gradients, 2 runs (12 atoms, spin-polarised): 31 s (540 k-points) and 48 s (1,176 k-points) on 16 vCPUs (AMD EPYC).", "r²SCAN single point (12 atoms, 540 k-points, spin-polarised): 42 s on 16 vCPUs (AMD EPYC).", "Together these used 32 vCPU-minutes."]}}